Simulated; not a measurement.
{"formula": "K5U2O4F9", "space_group": "C2/c", "property": "spin–orbit splittings at the band edges", "method": {"name": "r²SCAN with spin–orbit coupling", "program": "dft", "known_error": "In our tests on 11 semiconductors with no atom heavier than tellurium, r²SCAN's split-off energies were typically 5% under the measured ones (in Carrier and Wei, arXiv:cond-mat/0403409), while its gaps are usually too narrow, and its spin splittings have had only one test against measurement (Sakano et al., arXiv:1205.3005)."}, "notes": ["The bands, and so the gap, were made self-consistent with spin–orbit coupling, with no atom moved.", "The crystal has an inversion, which with time reversal keeps every level twofold, so no band's spins are split.", "Coordinates of k are in the reciprocal axes of the conventional cell.", "The remaining notes are on the crystal's structure and ground state.", "Where empty 5f levels set the gap, that in r²SCAN can be far narrower than a hybrid functional's, and we haven't tested it against measurement.", "With spin–orbit coupling a gap in r²SCAN is usually too narrow, so it needn't be nearer the real one than the gap without."], "caution": "The crystal's structure or ground state is in some doubt; see the notes after the results.", "structure": {"cell": {"a": 19.697, "b": 6.09, "c": 11.56, "beta": 101.57}, "sites": [["K", "4c", 0.25, 0.25, 0], ["K", "8f", 0.0223, 0.2459, 0.9173], ["K", "8f", 0.1809, 0.2566, 0.633], ["U", "8f", 0.1126, 0.2405, 0.284], ["O", "8f", 0.0801, 0.4964, 0.7216], ["O", "8f", 0.1437, 0.0231, 0.8476], ["F", "4e", 0, 0.0825, 0.25], ["F", "8f", 0.0659, 0.3272, 0.4404], ["F", "8f", 0.089, 0.0667, 0.1087], ["F", "8f", 0.198, 0.3904, 0.4195], ["F", "8f", 0.2043, 0.2949, 0.1971]], "relaxed_in": "r²SCAN", "starting_structure": "a calculated one from the Materials Project"}, "values": {"r²SCAN_gap_without_the_coupling_eV": 3.09, "r²SCAN_gap_with_the_coupling_eV": 2.69, "valence_top_at": "zone-boundary point k = (1, 0, 0)", "conduction_bottom_at": "Γ", "valence_spin_splitting_meV": 0, "valence_spin_splitting_coefficient_α_eV_Å": 0, "conduction_spin_splitting_meV": 0, "conduction_spin_splitting_coefficient_α_eV_Å": 0}, "ground_state": {"method": "r²SCAN", "program": "dft", "energy_above_hull_meV_per_atom": 0, "magnetic_order": "none"}, "notes_on_the_results": {"notes": ["Without the coupling, neither edge is a threefold level that lies clear of the other bands, so no split-off energy is given.", "The remaining notes are on the crystal's structure and ground state.", "Learned potentials relaxed some other structures of this formula and put them higher, and DFT didn't calculate them, so one may still be lower.", "The ground state's band edges weren't searched for again with spin–orbit coupling, so its gap with that may be too wide."]}, "run_times": {"this_property": ["r²SCAN+SOC single point with band energies (40 atoms, 16 k-points, with a search for the band edges over many further k-points): 55 s on 16 vCPUs (Intel Xeon)."]}}